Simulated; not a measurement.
{"formula": "SrPdTeO6", "space_group": "P312", "property": "surface energy and band edges", "of": {"face": "(1 0 -1 1)", "terminations": ["half a plane of O, with 2 O at 1.21 Å beneath it as cut", "half a plane of O, with O at 0.15 Å and Te at 0.58 Å beneath it as cut"]}, "method": {"name": "r²SCAN on a slab", "program": "dft"}, "notes": ["The cut leaves half of one plane on each side, and a face that ends in a whole plane can have very different values.", "The cut breaks 4.1 Pd–O (2.00 Å), 4.1 Sr–O (2.52 Å) and 4.1 Te–O (1.94 Å) bonds per nm², for the two new faces together.", "The slab's two sides differ, so its energy and stress are their means, and any pair of numbers is in the order of the terminations.", "The slab is bare and stoichiometric. A learned potential (PET-OMat) chose its cut.", "The values leave out spin–orbit coupling.", "The remaining notes are on the crystal's structure and ground state.", "In our tests on compounds of Rh, Ir, Pd, Pt or Au with oxygen or a halogen, the gap in r²SCAN was typically 30 to 50% narrower than HSE06's, which may itself be too wide."], "caution": "Some of these results are doubtful; see the notes after them.", "structure": {"cell": {"a": 5.193, "c": 5.425}, "sites": [["Sr", "1a", 0, 0, 0], ["Pd", "1d", "1/3", "2/3", 0.5], ["Te", "1f", "2/3", "1/3", 0.5], ["O", "6l", 0.3756, 0.0094, 0.7004]], "relaxed_in": "r²SCAN", "starting_structure": "a calculated one, made by putting other elements into a structure from the Materials Project or the Crystallography Open Database and relaxing it with the learned potential PET-OMat", "slab": {"atoms": 90, "thickness_A": 17.3, "surface_cell": {"a": 7.51, "b": 10.39, "gamma": 110.2}}}, "values": {"mean_surface_energy_J_per_m2": null, "ionisation_energy_eV": null, "electron_affinity_eV": null}, "ground_state": {"method": "r²SCAN", "program": "dft", "energy_above_hull_meV_per_atom": 0, "magnetic_order": "none"}, "notes_on_the_results": {"notes": ["As cut, the slab has an electric field inside, from a polar cut or from charge that passes between its sides, and it wasn't relaxed. Another termination of this face needn't have one. Such a field tilts a slab's levels, and makes its energy depend on its thickness. So its figures are unreliable, and none is given as a value."], "on_the_method": {"known_error": "None applies, since it gives no value."}}, "run_times": {"this_property": ["The learned potential PET-OMat, first guess at the structure, which DFT may not use (9 atoms): 6 s on 4 vCPUs (AMD EPYC).", "The learned potential PET-OMat, screening and relaxations of candidate slabs, 5 runs (at most 128 atoms): from 97 s (1 face) to 8.5 min (13 faces) on 16 vCPUs (AMD EPYC), summing to 18 min.", "r²SCAN single point, 19 runs: from 14 s (54 atoms, 6 k-points, cell with vacuum) to 6.1 min (90 atoms, 48 k-points, cell with vacuum) on 16 vCPUs, summing to 23 min.", "r²SCAN single point, 6 runs: from 10 s (9 atoms, 84 k-points) to 66 s (36 atoms, 6 k-points, cell with vacuum) on 4 vCPUs, summing to 3.1 min.", "r²SCAN single point, 5 runs: from 15 s (9 atoms, 288 k-points) to 2.8 min (9 atoms, 1,672 k-points) on 4 vCPUs, summing to 6.7 min.", "r²SCAN relaxation in a fixed cell, 2 runs (54 atoms, cell with vacuum): 25 s (8 k-points, 6 steps) and 62 s (6 k-points, 9 steps) on 16 vCPUs (AMD EPYC).", "r²SCAN relaxation in a fixed cell, 8 runs (cell with vacuum): from 24 s (36 atoms, 6 k-points, 8 steps) to 85 s (81 atoms, 9 k-points, 9 steps) on 16 vCPUs, summing to 6.9 min.", "r²SCAN single point with band energies, 5 runs (cell with vacuum): from 58 s (54 atoms, 24 k-points, bands at 22 k-points) to 1.8 min (81 atoms, 16 k-points, bands at 16 k-points) on 16 vCPUs (AMD EPYC), summing to 7.4 min.", "r²SCAN single point with band energies, 2 runs (9 atoms, bands at 1 k-point): 5 s (81 k-points) and 5 s (4×4×4 k-mesh) on 4 vCPUs (AMD EPYC).", "HSE06 single point with band energies (9 atoms, 81 k-points, bands at 3 k-points): 24 s on 16 vCPUs (Intel Xeon).", "HSE06 single point, 5 runs (6 k-points, cell with vacuum): from 64 s (36 atoms) to 2.4 min (54 atoms) on 16 vCPUs, summing to 8.3 min.", "Together these used 18 vCPU-hours.", "These runs were for 8 cuts of its faces together."]}}